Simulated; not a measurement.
{"formula": "TlCoAsCl6", "space_group": "P312", "property": "band gap", "method": {"name": "HSE06, without phonons or spin–orbit coupling, but for the values that name the coupling", "program": "dft", "known_error": "In our tests on 44 magnetic insulators of 3d metals, HSE06 missed the measured gap, mostly an edge of absorption, by 0.7 eV on average, and was usually too wide."}, "notes": ["The least direct gap is taken within one spin.", "HSE06's band edges were sought on its k-mesh, at points where the ground state's bands lie at or near their edges, and where its own levels pointed to a narrower gap. So a place that symmetry doesn't fix is usually taken from those bands, and is only rough.", "Excitations within a partly filled d shell can absorb light far below this gap.", "That is with the moments along c, and is only an estimate, since a magnet's band edges may be other states in the two methods.", "Coordinates of k are in the reciprocal axes of the conventional cell.", "The remaining notes are on the crystal's structure and ground state.", "r²SCAN+U+rVV10 can choose the wrong magnetic order, or give one to a crystal that really has none."], "caution": "The crystal's structure or ground state is in some doubt; see the notes after the results.", "structure": {"cell": {"a": 6.386, "c": 7.035}, "sites": [["Tl", "1a", 0, 0, 0], ["Co", "1d", "1/3", "2/3", 0.5], ["As", "1f", "2/3", "1/3", 0.5], ["Cl", "6l", 0.0058, 0.3668, 0.6998]], "relaxed_in": "r²SCAN+U+rVV10 (U = 2.3 eV on Co)", "starting_structure": "a calculated one from the Alexandria database"}, "values": {"band_gap_eV": 3.32, "gap_type": "between opposite spins", "valence_top_at": "Γ", "conduction_bottom_at": "near k = (0.66, −0.33, 0.22)", "least_direct_gap_eV": 3.62, "least_direct_gap_at": "near k = (0.29, 0, 0)", "band_gap_with_spin_orbit_eV": 3.31, "sizes_of_the_largest_moments_within_atomic_spheres_μB": {"Co": 2.69}}, "ground_state": {"method": "r²SCAN+U+rVV10", "program": "dft", "energy_above_hull_meV_per_atom": 75, "band_gap_eV": 2.5, "band_gap_with_spin_orbit_eV": 2.49, "magnetic_order": "ferromagnetic", "kind_of_order_is_decided_in_this_method": false}, "notes_on_the_results": {"notes": ["The valence top is in the majority spin, and the conduction bottom in the other.", "The gap with spin–orbit coupling is HSE06's, less the 0.01 eV that the coupling takes from the gap in r²SCAN+U+rVV10 on this structure.", "The remaining notes are on the crystal's structure and ground state.", "The magnetic order is undecided, since the lowest states are too close to rank with confidence.", "The gap depends on the order: in r²SCAN+U+rVV10 and on the same k-points, another state, with opposed spins and no net moment, has a gap that is 0.06 eV wider."]}, "run_times": {"this_property": ["HSE06 single point with band energies (9 atoms, 48 k-points, bands at 4 k-points, spin-polarised): 61 s on 16 vCPUs (Intel Xeon)."]}}